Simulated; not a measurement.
{"formula": "V2MnFe", "space_group": "P4/mmm", "property": "magnetocrystalline anisotropy and orbital moments", "method": {"name": "r²SCAN with spin–orbit coupling, in the projected form, by second variation, summed by tetrahedra", "program": "dft", "known_error": "On 20 ferromagnetic metals in our tests, given their measured structures and orders, it had the measured easy direction for 16 and the anisotropy constant within a factor of two for 10, but another order can reverse its sign. r²SCAN has no unique form for spins that can tilt. On 60 random magnets with small cells, in the DFT code but with smearing, older PAW data and coarser k-meshes, the spin–orbit part in its multicollinear form, which we trust less, differed from the projected form's by a median of 21%, and had the other sign for 6. In the projected form, second variation came within 10% of self-consistent runs for 56 of the 58 of those that had both."}, "notes": ["In the calculated order, spins are opposed in all of the Fe–V pairs at 2.57 Å and in all of the Mn–V pairs at 2.60 Å. The real crystal's pattern can be another.", "The anisotropy field is 2K/M, the magnetic hardness is √(K/μ₀M²), and the bound on the energy product is for a coercivity as large as that field.", "The anisotropy is for 0 K, and includes the dipolar energy. We haven't tested the orbital moments against measurements.", "The remaining notes are on the crystal's structure and ground state.", "r²SCAN puts the magnetic metals Cr, Fe and Co too low in energy beside many of their compounds, so one that has been made can seem unstable, most of all where that element is among its competing phases.", "r²SCAN can give a metal moments that are too large, or that the real one lacks, and can choose the wrong order.", "r²SCAN's large moments on V made several metals' volumes over 5% too large in our tests."], "structure": {"cell": {"a": 2.98, "c": 5.973}, "sites": [["V", "2g", 0, 0, 0.2538], ["Mn", "1c", 0.5, 0.5, 0], ["Fe", "1d", 0.5, 0.5, 0.5]], "relaxed_in": "r²SCAN", "starting_structure": "a calculated one from the Alexandria database"}, "values": {"anisotropy_constant_MJ_per_m3": 0.039, "anisotropy_energy_meV_per_magnetic_atom": 0.0033, "easy_axis": "c", "direction_is_clear_of_the_k_point_error": true, "anisotropy_field_T": 0.43, "magnetic_hardness_parameter": 0.97, "bound_on_the_energy_product_kJ_per_m3": 10, "spin_magnetisation_T": 0.23, "orbital_moments_μB": {"spins along c": {"V": -0.028, "Mn": 0.01, "Fe": 0.042}, "spins along a": {"V": -0.027, "Mn": 0.011, "Fe": 0.042}}}, "ground_state": {"method": "r²SCAN", "program": "dft", "energy_above_hull_meV_per_atom": 15, "magnetic_order": "ferrimagnetic"}, "notes_on_the_results": {"notes": ["Spin–orbit coupling is added to the collinear state by second variation. In r²SCAN the spin moments within atomic spheres are V −1.85, Mn 2.97, Fe 2.65 μB. The magnetic atoms are taken to be those of V, Mn and Fe.", "The easy axis is c. Spins at right angles to it, along a, cost 0.0033 meV per magnetic atom more, so K = 0.0394 MJ/m³, to within about 0.0114 from the k-points and how they are summed.", "In meV per magnetic atom, the energy along a less that along c is made of +0.0046 from spin–orbit coupling in second variation with smearing, −0.0001 from removing the smearing and −0.0012 from the dipolar fields between the atoms (without a sample's shape). Half the change in each element's spin–orbit energy is V +0.0012, Mn −0.0040, Fe +0.0072. That splits what two elements cause together equally between them, and would add up to the first part if second order were exact.", "Orbital moments are means over a site's atoms, projected on orthogonalised (Löwdin) atomic orbitals, in second variation, and positive where parallel to the atom's spin.", "The dipolar part is summed over the spin density of the run without spin–orbit coupling. It leaves out each atom's field on itself, taking an atom to be all the points that lie nearest to it. With touching spheres as the atoms, it would be −0.0013 meV per magnetic atom, in place of −0.0012.", "In its projected form, r²SCAN sees the spin density only along the direction that is being tested, so a tilt of the spins away from that direction has no exchange field.", "The finest k-mesh has 9,464 points. The directions' energies are summed on it by tetrahedra, which have no smearing but converge more slowly with the k-mesh. The density, the spin and orbital moments and the elements' shares have a Gaussian smearing of 0.1 eV. The PAW data and the cutoff, of 561 eV, are the defaults of the DFT code."]}, "run_times": {"this_property": ["r²SCAN single point (4 atoms, 1,183 k-points, spin-polarised): 20 s on 4 vCPUs (Intel Xeon).", "NumPy and SciPy, dipolar sum over the spin density: 2 s on 4 vCPUs (Intel Xeon).", "r²SCAN single point with force-theorem magnetic anisotropy, continued from the converged state (4 atoms, 1,183 k-points, 9,464-point k-mesh for the non-self-consistent bands, spin-polarised): 3.0 min on 4 vCPUs (Intel Xeon).", "Together these used 14 vCPU-minutes."]}}